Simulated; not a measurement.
{"formula": "BaSn2Te4", "space_group": "I422", "property": "orbital make-up of the electronic states", "method": {"name": "r²SCAN+rVV10, with Löwdin's projections of the states", "program": "our DFT code", "known_error": "In our tests on 61 crystals, our DFT code and VASP agreed within 0.05 eV on a centre and 1 point on a share nine times in ten, but another choice of orbitals often changes a share by 10 to 60% of itself, and typically moves a centre by 0.1 eV, or by 0.3 for an early metal's d and 0.7 for a metal's p."}, "notes": ["Our DFT code projects the states on free atoms' orbitals, made orthogonal by Löwdin's method, and our own script averages over energy, so counts and shares are approximate.", "A shell's centre is the mean energy of the middle 80% of its filled states, over all its element's atoms, and its marks are the means around their 10% and 90% points. Its count includes its share of the bonds, so a formally empty shell has one too.", "Energies are from the Fermi level, and states are counted down to −17 eV. A shell may have gaps between its marks, so its centre is a mean and needn't be a level. Weight in a distant band can pull a mark far out, and the centre too.", "Densities of states are of both spins, and are converged to about 5%, except beside narrow peaks and in dips. Those at the Fermi level are averaged over about 0.1 eV, so beside a steep edge they take in its tail.", "The rest of the states lies in shells that aren't named, such as most elements' outer s, or in no orbital, as between the atoms. Most metals' empty p shells aren't projected on, so their neighbours' counts and shares take in part of that weight.", "The empty d shell of Ba is projected on for the shares, and not for the counts.", "The d shell of Ba is wide enough to take in part of the neighbours' states, so its weight at the Fermi level can be too high.", "These states are calculated without spin–orbit coupling, which would split Ba 5p, Sn 5p and Te 5p."], "values": {"filled_shells": {"Ba 5p": {"electrons_per_atom": 6.0, "centre_eV": -14.13, "lower_mark_eV": -14.2, "upper_mark_eV": -13.6}, "Sn 5s": {"electrons_per_atom": 1.7, "centre_eV": -7.14, "lower_mark_eV": -11.5, "upper_mark_eV": -1.1}, "Sn 5p": {"electrons_per_atom": 2.1, "centre_eV": null, "lower_mark_eV": null, "upper_mark_eV": -2.1}, "Te 5s": {"electrons_per_atom": 1.8, "centre_eV": -11.43, "lower_mark_eV": -12.4, "upper_mark_eV": -7.9}, "Te 5p": {"electrons_per_atom": 4.5, "centre_eV": -2.86, "lower_mark_eV": -5.4, "upper_mark_eV": -1.4}}, "states_at_the_fermi_level_per_eV_per_atom": 0.29, "mean_states_per_eV_per_atom_in_ranges_from_the_fermi_level": {"−1.5 to 0 eV": 0.2, "−0.3 to 0 eV": 0.28, "0 to 0.3 eV": 0.32, "0 to 1.5 eV": 0.31}, "shares_at_the_fermi_level_percent": {"Te 5p": 58, "Sn 5s": 23, "Sn 5p": 10, "Ba 5d": 4, "Te 5s": 2, "the rest": 3}, "states_at_the_fermi_level_per_eV_per_atom_of_its_element": {"Ba 5d": 0.085, "Sn 5s": 0.23, "Sn 5p": 0.096, "Te 5s": 0.011, "Te 5p": 0.29}}, "structure": {"cell": {"a": 8.498, "c": 7.31}, "sites": [["Ba", "2a", 0, 0, 0], ["Sn", "4c", 0, 0.5, 0], ["Te", "8j", 0.1895, 0.6895, 0.25]], "relaxed_in": "r²SCAN+rVV10", "starting_structure": "a calculated one from the Alexandria database"}, "ground_state": {"method": "r²SCAN+rVV10", "program": "our DFT code", "energy_above_hull_meV_per_atom": 98, "magnetic_order": "none"}, "notes_on_the_results": {"notes": ["Part of Sn 5p lies far down, among the s bands, which pull its lower mark down to −11.6 eV, and can pull its centre too, which comes out at −4.60 eV, so neither is given as a value.", "Within 1.5 eV of the Fermi level the density of states, per eV and atom and averaged over about 0.1 eV, is highest (0.76) at +1.45 eV. Within 1.5 eV of the Fermi level it is lowest (0.012) at −1.25 eV."]}, "run_times": {"this_property": ["Our DFT code, r²SCAN+rVV10 single point with density of states, 2 runs (7 atoms, 7×7×7 k-mesh, 12×12×12 k-mesh for the density of states): 35 to 39 s each on 16 vCPUs (AMD EPYC).", "Of these, the runs added for the analysis of the shells (methods run: r²SCAN+rVV10) used 10 vCPU-minutes.", "Of these, the runs added for the analysis of the Fermi level (methods run: r²SCAN+rVV10) used 9.3 vCPU-minutes.", "A calculation may also rest on runs that weren't added for it."]}}